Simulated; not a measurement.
{"formula": "ScHfIrGa", "space_group": "P4mm", "property": "plasma frequency and Fermi velocity", "method": {"name": "r²SCAN", "program": "The DFT code and BoltzTraP2 26.3.1", "known_error": "In our tests on 28 metals, its plasma frequencies missed the measured ones by 13% in the median and were mostly too high, most of all in the magnets Fe and FeSn, at 1.7 and 2.6 times the measured."}, "notes": ["BoltzTraP2 interpolated the bands from 256 irreducible k-points. The sums over the Fermi surface are at 300 K, without spin–orbit coupling. The plasma frequency is Drude's, unscreened. All electrons are taken to have one mean free path λ, which isn't calculated. Correlations that make electrons heavier are left out."], "structure": {"cell": {"a": 3.331, "c": 6.412}, "sites": [["Sc", "1a", 0, 0, 0], ["Hf", "1a", 0, 0, 0.4828], ["Ir", "1b", 0.5, 0.5, 0.2531], ["Ga", "1b", 0.5, 0.5, 0.7421]], "relaxed_in": "r²SCAN", "starting_structure": "a calculated one from the Alexandria database"}, "values": {"plasma_frequency_eV": 4.35, "rms_fermi_velocity_1e5_m_per_s": 5.19, "resistivity_times_mean_free_path_1e-16_ohm_m2": 14.0, "lowest_plasma_frequency_eV": 3.99, "highest_plasma_frequency_eV": 4.52, "resistivity_times_mean_free_path_along_best_axis_1e-16_ohm_m2": 13.1, "resistivity_times_mean_free_path_along_worst_axis_1e-16_ohm_m2": 16.1}, "ground_state": {"method": "r²SCAN", "program": "dft", "energy_above_hull_meV_per_atom": 101, "magnetic_order": "none"}, "notes_on_the_results": {"notes": ["The plasma frequency is 4.52 eV in the ab plane and 3.99 along c, with a root mean square of 4.35. On their own k-mesh, these sums have 0.48 states per eV and atom at the Fermi level.", "The resistivity times λ is 13.1 × 10⁻¹⁶ Ω m² in the ab plane and 16.1 along c, with a harmonic mean of 14.0."]}, "run_times": {"this_property": ["r²SCAN single point with band energies, 3 runs (4 atoms, 576 k-points): from 14 s (bands at 108 k-points) to 24 s (bands at 320 k-points) on 4 vCPUs (AMD EPYC), summing to 56 s.", "BoltzTraP2, band interpolation and Boltzmann transport, 2 runs (4 atoms, 5 bands): 9 s (256 irreducible k-points) and 10 s (108 irreducible k-points) on 4 vCPUs (AMD EPYC).", "Together these used 5.0 vCPU-minutes."]}}